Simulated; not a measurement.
{"formula": "ZrFe4Rh", "space_group": "F-43m", "property": "electric field gradients and quadrupole couplings", "method": {"name": "r²SCAN", "program": "dft", "known_error": "In our tests on 74 crystals, none a known magnet or with a U, 83 quadrupole couplings lay typically 10% from the measured ones, but small ones can be far off, and in four salts with nearly degenerate d orbitals Fe's Mössbauer splittings were mostly 1.6 to 3 times too large."}, "notes": ["The gradients are for atoms at rest. Vzz is the tensor's principal value of largest size.", "The gradients are those of the magnetic state, whose order, uneven filling of the orbitals or slight distortion can give a site a gradient or an asymmetry that the structure's symmetry forbids. Where it makes a site's atoms differ, the largest is given.", "The remaining notes are on the crystal's structure and ground state.", "r²SCAN puts the magnetic metals Cr, Fe and Co too low in energy beside many of their compounds, so one that has been made can seem unstable, most of all where that element is among its competing phases.", "r²SCAN can give a metal moments that are too large, or that the real one lacks, and can choose the wrong order."], "caution": "The crystal's structure or ground state is in some doubt; see the notes after the results.", "structure": {"cell": {"a": 6.908}, "sites": [["Zr", "4a", 0, 0, 0], ["Fe", "16e", 0.6245, 0.6245, 0.6245], ["Rh", "4c", 0.25, 0.25, 0.25]], "relaxed_in": "r²SCAN", "starting_structure": "a calculated one from the Alexandria database"}, "values": {"sites": {"Zr": {"Vzz_1e21_V_per_m2": 0.0}, "Fe": {"Vzz_1e21_V_per_m2": -6.3, "asymmetry": 0.0, "Vzz_axis": "along ⟨111⟩"}, "Rh": {"Vzz_1e21_V_per_m2": 0.0}}}, "ground_state": {"method": "r²SCAN", "program": "dft", "energy_above_hull_meV_per_atom": 95, "magnetic_order": "ferromagnetic"}, "notes_on_the_results": {"notes": ["Among the atoms of Fe, Vzz lies along 4 different directions.", "By Löwdin's projections, Fe's d orbitals hold 6.73 electrons, and dxy + dx²−y² − (dxz + dyz)/2 − dz² is −0.11, with z along the axis of Vzz. These counts move charge from anions to cations, so they compare only between sites with like neighbours, and to about 0.03 electron. A positive imbalance makes Vzz more positive, but uneven p orbitals, which aren't counted, often outweigh it.", "The remaining notes are on the crystal's structure and ground state.", "The ground state leaves out spin–orbit coupling, which is strong on Rh, and can change or remove the moments, and with them the order and any gap."]}, "run_times": {"this_property": ["r²SCAN single point with electric field gradients (6 atoms, 17×17×17 k-mesh, spin-polarised): 30 s on 16 vCPUs (AMD EPYC).", "r²SCAN single point with electric field gradients (6 atoms, 13×13×13 k-mesh, spin-polarised): 52 s on 4 vCPUs (AMD EPYC).", "r²SCAN single point (6 atoms, 10×10×10 k-mesh, spin-polarised): 38 s on 4 vCPUs (AMD EPYC).", "Together these used 14 vCPU-minutes."]}}